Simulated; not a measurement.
{"material": "amorphous Ge₁₆Te₆₃Se₂₁", "nominal_atomic_percent": {"Ge": 16.0, "Se": 21.0, "Te": 63.0}, "how_its_cells_were_made": "A learned potential (a NEP) cooled 6 melts of about 100 atoms (starting temperature 1200 K) at 0.7 K/ps, under 0.3 GPa, and another, PET-MAD, annealed them. VASP, in r²SCAN+rVV10 without spin, then relaxed each glass's atoms and volume at 0 K. The melts were cooled under a load, which was chosen to bring six trial glasses near their measured densities. So fast a quench leaves more disorder than a real glass has, and the composition may really crystallise or unmix.", "cell": "Number 6 of 6. One cell's values scatter about the glass's.", "atoms_in_the_cell": {"Ge": 16, "Se": 21, "Te": 63}, "structure": {"method": "A learned potential's quench, last relaxed in r²SCAN+rVV10 by our DFT code.", "cubic_cell_side_angstrom": 15.2, "positions_angstrom": {"Ge": [[14.7, 6.02, 10.75], [13.96, 8.99, 13.35], [3.43, 13.3, 4.23], [4.45, 3.54, 12.98], [12.66, 8.7, 9.85], [10.4, 2.95, 11.18], [7.38, 3.11, 11.94], [2.56, 1.39, 2.7], [2.32, 13.3, 9.71], [12.03, 6.34, 14.99], [6.07, 0.17, 2.69], [8.36, 2.13, 4.44], [6.44, 4.0, 7.15], [1.44, 4.34, 13.53], [9.74, 3.14, 7.62], [14.73, 15.1, 9.63]], "Se": [[4.85, 13.37, 2.32], [7.15, 4.11, 4.86], [13.26, 8.41, 0.35], [8.89, 1.24, 11.85], [5.27, 2.8, 10.85], [0.2, 10.78, 13.85], [3.31, 5.63, 12.8], [11.72, 3.79, 12.99], [7.62, 2.26, 8.28], [6.53, 3.6, 14.11], [4.72, 1.97, 1.87], [2.73, 0.31, 4.81], [0.33, 7.39, 12.5], [6.92, 0.29, 4.92], [8.86, 4.77, 11.08], [11.48, 2.49, 9.12], [12.07, 9.46, 12.04], [0.01, 12.77, 9.13], [2.69, 2.35, 14.06], [0.21, 5.05, 0.27], [10.4, 1.87, 5.69]], "Te": [[9.65, 7.61, 14.52], [3.85, 14.5, 7.98], [7.38, 10.39, 11.14], [11.46, 12.23, 9.59], [6.42, 7.1, 11.14], [3.68, 8.92, 13.88], [15.11, 9.39, 9.23], [8.25, 12.64, 12.44], [12.57, 14.97, 11.08], [8.8, 2.54, 1.9], [10.85, 14.81, 14.18], [15.14, 3.6, 7.52], [3.75, 7.0, 1.37], [7.47, 11.46, 8.45], [13.03, 13.39, 15.03], [4.09, 9.87, 8.67], [14.63, 0.13, 3.71], [13.13, 7.31, 6.05], [0.69, 12.35, 6.15], [11.64, 5.51, 2.38], [12.54, 11.08, 3.73], [8.16, 15.17, 1.16], [3.05, 6.42, 5.89], [1.75, 0.27, 11.05], [1.45, 11.82, 3.48], [3.74, 5.07, 3.49], [3.87, 7.49, 10.05], [9.3, 13.5, 8.41], [12.84, 1.73, 14.02], [10.4, 10.15, 0.22], [8.06, 11.43, 0.84], [12.3, 6.13, 9.83], [0.92, 6.82, 8.66], [5.48, 9.97, 3.64], [8.14, 7.03, 2.17], [14.77, 7.35, 3.78], [9.82, 5.69, 7.0], [7.97, 11.22, 3.62], [3.52, 11.4, 11.01], [1.06, 7.39, 0.8], [13.14, 2.82, 1.28], [4.84, 12.54, 6.32], [3.67, 11.18, 0.22], [7.09, 6.32, 8.03], [0.1, 3.58, 11.4], [2.69, 13.18, 13.69], [13.64, 10.72, 6.22], [4.91, 14.84, 13.96], [2.42, 3.72, 8.93], [6.32, 7.42, 4.28], [6.28, 14.41, 11.67], [12.03, 0.12, 2.72], [10.44, 7.82, 3.44], [4.06, 3.12, 6.71], [1.38, 3.54, 3.59], [0.88, 15.19, 1.28], [12.46, 4.65, 5.78], [6.42, 8.47, 13.7], [14.85, 0.87, 7.19], [1.85, 8.62, 4.79], [14.13, 12.73, 12.52], [10.95, 13.23, 4.31], [10.77, 9.7, 8.41]]}}, "density": {"method": "The volume that VASP's r²SCAN+rVV10 gave after the learned potential's quench.", "known_error": "It was about 4% under the measured density in 32 chalcogenide glasses and films.", "g_per_cm3": 5.13}, "thermal_conductivity": {"method": "Calculated by the harmonic theory of Allen and Feldman, in r²SCAN+rVV10 without spin, by our plane-wave PAW DFT code. That relaxed the cell's atoms again at its volume, to 0.003 eV/Å, and found its force constants by perturbation theory, at 300 eV and Γ. They were interpolated to 4×4×4 wavevectors. The long-ranged forces of the Born charges are left out in this cell, where the filled and empty levels at that k-point, which may be a defect's, lie within 0.5 eV, and the levels there are smeared by 0.05 eV. A mode's diffusivity sums its couplings to the others by the heat flux, and we gave that sum's delta function a Gaussian's standard deviation of 0.28 meV, which is four spacings of the lower half of the modes. The modes have Bose–Einstein statistics, and the structure is frozen at every temperature. Anharmonicity, the long free paths of sound waves, any electrons' heat and a film's interfaces are left out.", "known_error": "It usually reads low, and it failed its check on changes. For about 35 chalcogenide glasses and films at room temperature, it gave a median of about 0.75 of the measured value, and 0.6 to 1.15 for eight in ten. Most bulk selenides read about 0.7, as did Ge₂Sb₂Te₅, the best-measured film, while one laboratory's films and two Te-rich glasses mostly read high. It followed the changes among bulk Ge–Ga–Se glasses, but among like tellurides it did worse than assuming none. Other temperatures are unchecked, and many such glasses soften or crystallise below 600 K.", "at_300_k_w_per_m_k": 0.119, "along_x_y_and_z_at_300_k_w_per_m_k": [0.131, 0.117, 0.108], "by_temperature_w_per_m_k": {"100 K": 0.113, "150 K": 0.116, "200 K": 0.118, "250 K": 0.118, "300 K": 0.119, "400 K": 0.119, "500 K": 0.119, "600 K": 0.119}}, "run_times": ["r²SCAN+rVV10 relaxation, perturbation theory and Allen–Feldman sums in our DFT code (100 atoms): 3,120 s on 16 vCPUs (AMD EPYC)."]}